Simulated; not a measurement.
{"formula": "ScZr5P6", "space_group": "C2/m", "property": "orbital make-up of the electronic states", "method": {"name": "r²SCAN, with Löwdin's projections of the states", "program": "our DFT code", "known_error": "In our tests on 61 crystals, our DFT code and VASP agreed within 0.05 eV on a centre and 1 point on a share nine times in ten, but another choice of orbitals often changes a share by 10 to 60% of itself, and typically moves a centre by 0.1 eV, or by 0.3 for an early metal's d and 0.7 for a metal's p."}, "notes": ["Our DFT code projects the states on free atoms' orbitals, made orthogonal by Löwdin's method, and our own script averages over energy, so counts and shares are approximate.", "A shell's centre is the mean energy of the middle 80% of its filled states, over all its element's atoms, and its marks are the means around their 10% and 90% points. Its count includes its share of the bonds, so a formally empty shell has one too.", "Energies are from the Fermi level, and states are counted down to −17 eV. A shell may have gaps between its marks, so its centre is a mean and needn't be a level. Weight in a distant band can pull a mark far out, and the centre too.", "Densities of states are of both spins, and are converged to about 5%, except beside narrow peaks and in dips. Those at the Fermi level are averaged over about 0.1 eV, so beside a steep edge they take in its tail.", "The rest of the states lies in shells that aren't named, such as most elements' outer s, or in no orbital, as between the atoms. Most metals' empty p shells aren't projected on, so their neighbours' counts and shares take in part of that weight.", "The d shell of Sc is wide enough to take in part of the neighbours' states, so its weight in the filled states and at the Fermi level can be too high."], "values": {"filled_shells": {"Sc 3d": {"electrons_per_atom": 1.9, "centre_eV": -3.38, "lower_mark_eV": null, "upper_mark_eV": -0.7}, "Zr 4d": {"electrons_per_atom": 3.1, "centre_eV": null, "lower_mark_eV": null, "upper_mark_eV": -0.5}, "P 3p": {"electrons_per_atom": 3.9, "centre_eV": -4.03, "lower_mark_eV": -5.6, "upper_mark_eV": -2.3}}, "states_at_the_fermi_level_per_eV_per_atom": 0.41, "mean_states_per_eV_per_atom_in_ranges_from_the_fermi_level": {"−1.5 to 0 eV": 0.26, "−0.3 to 0 eV": 0.37, "0 to 0.3 eV": 0.43, "0 to 1.5 eV": 0.63}, "shares_at_the_fermi_level_percent": {"Zr 4d": 70, "P 3p": 14, "Sc 3d": 9, "the rest": 7}, "states_at_the_fermi_level_per_eV_per_atom_of_its_element": {"Sc 3d": 0.42, "Zr 4d": 0.68, "P 3p": 0.12}}, "structure": {"cell": {"a": 6.481, "b": 11.227, "c": 6.48, "beta": 109.46}, "sites": [["Sc", "2a", 0, 0, 0], ["Zr", "2d", 0, 0.5, 0.5], ["Zr", "4g", 0, 0.3333, 0], ["Zr", "4h", 0, 0.1657, 0.5], ["P", "4i", 0.249, 0, 0.7522], ["P", "8j", 0.2492, 0.1659, 0.2499]], "relaxed_in": "r²SCAN", "starting_structure": "a calculated one from the Alexandria database"}, "ground_state": {"method": "r²SCAN", "program": "our DFT code", "energy_above_hull_meV_per_atom": 28, "magnetic_order": "none"}, "notes_on_the_results": {"notes": ["Part of Zr 4d lies far down, among the s bands, which pull its lower mark down to −8.6 eV, and can pull its centre too, which comes out at −3.59 eV, so neither is given as a value.", "Part of Sc 3d lies far down, among the s bands, which pull its lower mark down to −8.3 eV, so that isn't given as a value.", "Within 1.5 eV of the Fermi level the density of states, per eV and atom and averaged over about 0.1 eV, is highest (0.87) at the upper end of that range. Within 1.5 eV of the Fermi level it is lowest (0.13) at the lower end of that range."]}, "run_times": {"this_property": ["Our DFT code, r²SCAN single point with density of states (12 atoms, 294 k-points, 1,584-point k-mesh for the density of states): 53 s on 16 vCPUs (AMD EPYC)."]}}